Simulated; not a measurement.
{"formula": "C10H11CoNO8", "space_group": "P2_1", "property": "electric field gradients and quadrupole couplings", "method": {"name": "r²SCAN+rVV10", "program": "dft", "known_error": "In our tests on 74 crystals, none a known magnet or with a U, 83 quadrupole couplings lay typically 10% from the measured ones, but small ones can be far off, and in four salts with nearly degenerate d orbitals Fe's Mössbauer splittings were mostly 1.6 to 3 times too large."}, "notes": ["The gradients are for atoms at rest. Vzz is the tensor's principal value of largest size. A coupling is the size of eQVzz/h, for the isotope's tabulated quadrupole moment Q (Stone, IAEA, INDC(NDS)-0833, 2021). A site's number counts its element's sites in the structure's order.", "The gradients are those of the magnetic state, whose order, uneven filling of the orbitals or slight distortion can give a site a gradient or an asymmetry that the structure's symmetry forbids. Where it makes a site's atoms differ, the largest is given. An NQR line leaves out the hyperfine field of that order, which would split it.", "Our tests had no ²H, and no ¹⁴N in a molecule. Where water or a CH₃, NH₃ or NH₄ group turns, a measured coupling is an average, and can be far smaller.", "The remaining notes are on the crystal's structure and ground state.", "Without a U, the gap in r²SCAN+rVV10 of a compound with moments on an open d shell can be several times too narrow.", "r²SCAN+rVV10 can choose the wrong magnetic order, or give one to a crystal that really has none."], "caution": "Some of these results are doubtful; see the notes after them.", "structure": {"cell": {"a": 4.899, "b": 10.071, "c": 10.886, "beta": 94.09}, "sites": [["N", "2a", 0.2029, -0.0002, 0.2796], ["H", "2a", 0.0038, -0.015, 0.2475], ["H", "2a", 0.0181, 0.0967, 0.0627], ["H", "2a", 0.0552, 0.9553, 0.4499], ["H", "2a", 0.0896, 0.2478, 0.6315], ["H", "2a", 0.0389, 0.6213, 0.3134], ["H", "2a", 0.1784, 0.3662, 0.3872], ["H", "2a", 0.2372, 0.1061, 0.4498], ["H", "2a", 0.3377, 0.0745, 0.805], ["H", "2a", 0.354, 0.6463, 0.6427], ["H", "2a", 0.389, 0.9069, 0.9541], ["H", "2a", 0.4799, 0.5608, 0.3049], ["Co", "2a", 0.3622, 0.8037, 0.2347], ["C", "2a", 0.1149, 0.8603, 0.738], ["C", "2a", 0.1668, 0.304, 0.9238], ["C", "2a", 0.2006, 0.1461, 0.1024], ["C", "2a", 0.2325, 0.0044, 0.4147], ["C", "2a", 0.3068, 0.2537, 0.041], ["C", "2a", 0.3213, 0.1061, 0.2165], ["C", "2a", 0.346, 0.7815, 0.794], ["C", "2a", 0.4486, 0.6727, 0.7324], ["C", "2a", 0.4671, 0.822, 0.9071], ["C", "2a", 0.5161, 0.4293, 0.5339], ["O", "2a", 0.0113, 0.3083, 0.3608], ["O", "2a", 0.0478, 0.9683, 0.7805], ["O", "2a", 0.0827, 0.7756, 0.0957], ["O", "2a", 0.0842, 0.7056, 0.3541], ["O", "2a", 0.3007, 0.3742, 0.852], ["O", "2a", 0.4262, 0.4521, 0.4249], ["O", "2a", 0.4103, 0.3461, 0.6029], ["O", "2a", 0.5069, 0.6149, 0.2318]], "relaxed_in": "r²SCAN+rVV10", "starting_structure": "a measured one from the Crystallography Open Database"}, "values": {"sites": {"N": {"Vzz_1e21_V_per_m2": -7.89, "asymmetry": 0.36, "isotope": "14N", "quadrupole_coupling_size_MHz": 3.9, "highest_NQR_line_MHz": 3.28}, "H1": {"Vzz_1e21_V_per_m2": 3.09, "asymmetry": 0.18, "isotope": "2H", "quadrupole_coupling_size_MHz": 0.213, "highest_NQR_line_MHz": 0.169}, "H2": {"Vzz_1e21_V_per_m2": 2.8, "asymmetry": 0.06, "isotope": "2H", "quadrupole_coupling_size_MHz": 0.193, "highest_NQR_line_MHz": 0.148}, "H3": {"Vzz_1e21_V_per_m2": 2.69, "asymmetry": 0.07, "isotope": "2H", "quadrupole_coupling_size_MHz": 0.186, "highest_NQR_line_MHz": 0.143}, "H4": {"Vzz_1e21_V_per_m2": 3.73, "asymmetry": 0.12, "isotope": "2H", "quadrupole_coupling_size_MHz": 0.258, "highest_NQR_line_MHz": 0.201}, "H5": {"Vzz_1e21_V_per_m2": 3.62, "asymmetry": 0.13, "isotope": "2H", "quadrupole_coupling_size_MHz": 0.25, "highest_NQR_line_MHz": 0.196}, "H6": {"Vzz_1e21_V_per_m2": 1.85, "asymmetry": 0.17, "isotope": "2H", "quadrupole_coupling_size_MHz": 0.128, "highest_NQR_line_MHz": 0.101}, "H7": {"Vzz_1e21_V_per_m2": 2.65, "asymmetry": 0.07, "isotope": "2H", "quadrupole_coupling_size_MHz": 0.183, "highest_NQR_line_MHz": 0.14}, "H8": {"Vzz_1e21_V_per_m2": 3.66, "asymmetry": 0.13, "isotope": "2H", "quadrupole_coupling_size_MHz": 0.253, "highest_NQR_line_MHz": 0.198}, "H9": {"Vzz_1e21_V_per_m2": 2.85, "asymmetry": 0.07, "isotope": "2H", "quadrupole_coupling_size_MHz": 0.197, "highest_NQR_line_MHz": 0.151}, "H10": {"Vzz_1e21_V_per_m2": 2.89, "asymmetry": 0.05, "isotope": "2H", "quadrupole_coupling_size_MHz": 0.2, "highest_NQR_line_MHz": 0.152}, "H11": {"Vzz_1e21_V_per_m2": 3.32, "asymmetry": 0.16, "isotope": "2H", "quadrupole_coupling_size_MHz": 0.229, "highest_NQR_line_MHz": 0.181}, "Co": {"Vzz_1e21_V_per_m2": -9.89, "asymmetry": 0.69, "Vzz_axis": "at 85° to its shortest bond (to O)", "isotope": "59Co", "quadrupole_coupling_size_MHz": 100, "highest_NQR_line_MHz": 20.4}, "C1": {"Vzz_1e21_V_per_m2": 3.79, "asymmetry": 0.75}, "C2": {"Vzz_1e21_V_per_m2": 3.48, "asymmetry": 0.43}, "C3": {"Vzz_1e21_V_per_m2": 2.77, "asymmetry": 0.13}, "C4": {"Vzz_1e21_V_per_m2": 2.85, "asymmetry": 0.39}, "C5": {"Vzz_1e21_V_per_m2": 2.42, "asymmetry": 0.43}, "C6": {"Vzz_1e21_V_per_m2": -2.76, "asymmetry": 0.39}, "C7": {"Vzz_1e21_V_per_m2": 2.06, "asymmetry": 0.72}, "C8": {"Vzz_1e21_V_per_m2": 2.4, "asymmetry": 0.05}, "C9": {"Vzz_1e21_V_per_m2": 3.33, "asymmetry": 0.09}, "C10": {"Vzz_1e21_V_per_m2": 3.93, "asymmetry": 0.41}, "O1": {"Vzz_1e21_V_per_m2": 12.0, "asymmetry": 0.18, "isotope": "17O", "quadrupole_coupling_size_MHz": 7.45, "highest_NQR_line_MHz": 2.22}, "O2": {"Vzz_1e21_V_per_m2": -13.7, "asymmetry": 0.34, "isotope": "17O", "quadrupole_coupling_size_MHz": 8.47, "highest_NQR_line_MHz": 2.49}, "O3": {"Vzz_1e21_V_per_m2": -12.1, "asymmetry": 0.69, "isotope": "17O", "quadrupole_coupling_size_MHz": 7.49, "highest_NQR_line_MHz": 2.09}, "O4": {"Vzz_1e21_V_per_m2": -13.8, "asymmetry": 0.78, "isotope": "17O", "quadrupole_coupling_size_MHz": 8.53, "highest_NQR_line_MHz": 2.34}, "O5": {"Vzz_1e21_V_per_m2": -12.8, "asymmetry": 0.67, "isotope": "17O", "quadrupole_coupling_size_MHz": 7.93, "highest_NQR_line_MHz": 2.22}, "O6": {"Vzz_1e21_V_per_m2": -10.6, "asymmetry": 0.85, "isotope": "17O", "quadrupole_coupling_size_MHz": 6.57, "highest_NQR_line_MHz": 1.78}, "O7": {"Vzz_1e21_V_per_m2": -10.5, "asymmetry": 0.84, "isotope": "17O", "quadrupole_coupling_size_MHz": 6.52, "highest_NQR_line_MHz": 1.77}, "O8": {"Vzz_1e21_V_per_m2": -14.7, "asymmetry": 0.62, "isotope": "17O", "quadrupole_coupling_size_MHz": 9.1, "highest_NQR_line_MHz": 2.56}}}, "ground_state": {"method": "r²SCAN+rVV10", "program": "dft", "energy_above_hull_meV_per_atom": 137, "magnetic_order": "antiferromagnetic", "kind_of_order_is_decided_in_this_method": false}, "notes_on_the_results": {"notes": ["By Löwdin's projections, Co's d orbitals hold 7.26 electrons, and dxy + dx²−y² − (dxz + dyz)/2 − dz² is −0.41, with z along the axis of Vzz. These counts move charge from anions to cations, so they compare only between sites with like neighbours, and to about 0.03 electron. A positive imbalance makes Vzz more positive, but uneven p orbitals, which aren't counted, often outweigh it.", "Where the asymmetry is near 1, Vzz's sign and axis say little.", "The remaining notes are on the crystal's structure and ground state.", "The magnetic order is undecided, since the lowest states are too close to rank with confidence."]}, "run_times": {"this_property": ["r²SCAN+rVV10 single point with electric field gradients (62 atoms, 72 k-points, spin-polarised): 3.7 min on 16 vCPUs (AMD EPYC).", "r²SCAN+rVV10 single point (62 atoms, 72 k-points, spin-polarised): 2.7 min on 16 vCPUs (AMD EPYC).", "Together these used 1.7 vCPU-hours."]}}